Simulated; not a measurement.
{"formula": "TaVRu", "space_group": "P4/nmm", "property": "magnetic moments under pressure", "method": {"name": "r²SCAN, from cells of slightly less and more volume with the shape and atoms relaxed, at 0 K", "program": "dft", "known_error": "In our tests of r²SCAN on three strongly magnetic metals, the net moment's fall with pressure was within 12% of the measured one in two of them, but three times too small in YFe₂, and in 29 crystals whose d ln m/d ln V was 1 or more, another meta-GGA found no magnetic order in half, and typically differed by a factor of two in the rest."}, "notes": ["The values leave out spin–orbit coupling."], "caution": "Some of these results are doubtful; see the notes after them.", "values": {"log_moment_slope_with_log_volume": 3.84, "hydrostatic_bulk_modulus_GPa": 243}, "structure": {"origin_choice": 2, "cell": {"a": 3.074, "c": 9.482}, "sites": [["Ta", "2c", 0.25, 0.25, 0.0971], ["V", "2c", 0.25, 0.25, 0.428], ["Ru", "2c", 0.25, 0.25, 0.736]], "relaxed_in": "r²SCAN", "starting_structure": "a calculated one from the Alexandria database"}, "ground_state": {"method": "r²SCAN", "program": "dft", "energy_above_hull_meV_per_atom": 56, "magnetic_order": "ferromagnetic", "kind_of_order_is_decided_in_this_method": false}, "notes_on_the_results": {"notes": ["With 2% less and more volume (steps of 0.02 in ln V), and the shape and atoms relaxed, in the same magnetic order, the pressure changes by +5.08 and −4.64 GPa, which is a bulk modulus of 243 GPa. Each 1% of volume changes a by 0.33% and c by 0.35%.", "The integral of the spin density's size, which is 0.17 μB per atom, changes by −7.03% when squeezed and by +8.35% when stretched, so d ln m/d ln V is 3.84. The net moment changes by −0.020 and +0.025 μB per formula unit.", "Its elastic constants didn't settle whether the structure is mechanically stable, and these results are for it with its symmetry kept.", "The remaining notes are on the crystal's structure and ground state.", "The magnetic order is undecided, since the lowest states are too close to rank with confidence. DFT often gives a metal weak moments that the real one lacks, so this one's may not be real."]}, "run_times": {"this_property": ["r²SCAN relaxation in a fixed cell, 5 runs (6 atoms, 972 k-points, spin-polarised): from 22 s (3 steps) to 31 s (5 steps) on 16 vCPUs, summing to 2.2 min."]}}